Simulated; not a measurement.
{"formula": "Rb3PdF6", "space_group": "P2_1/c", "property": "magnetic ground state among collinear orders", "method": {"name": "r²SCAN", "program": "dft", "known_error": "On insulators without a U in our tests, it told rightly whether a magnet has a net moment or is an antiferromagnet in 124 of 135, missed measured ordered moments by 0.4 μB on average, and gave an order to 9 of 22 that really have none. Its competing phases and elements may have used any of our builds. Put on one zero, their energies agreed within 0.13 meV per atom in nine of ten, but about one magnetic run in fifty ended in another state."}, "notes": ["The moments are spins alone, and a site's is that within a sphere whose radius is about 0.4 of its atom's shortest bond.", "A label such as F2 counts that element's sites, in the structure's order."], "caution": "Some of these results are doubtful; see the notes after them.", "values": {"magnetic_order": "antiferromagnetic", "kind_of_order_is_decided_in_this_method": true, "net_moment_μB_per_formula_unit": 0.0, "site_moments_μB": {"Pd": [0.61, -0.61], "F2": [0.12, -0.12]}, "list_of_orders": [{"order": "the ground state's order (spins opposed in none of the Pd–Pd pairs at 6.22 Å, none at 6.26 Å and half at 6.55 Å)", "energy_meV_per_magnetic_atom": -0.8}, {"order": "spins opposed in none of the Pd–Pd pairs at 6.22 Å, all at 6.26 Å and none at 6.55 Å", "energy_meV_per_magnetic_atom": -0.8}, {"order": "spins opposed in none of the Pd–Pd pairs at 6.22 Å, all at 6.26 Å and all at 6.55 Å", "energy_meV_per_magnetic_atom": -0.8}, {"order": "spins opposed in all of the Pd–Pd pairs at 6.22 Å, all at 6.26 Å and half at 6.55 Å", "energy_meV_per_magnetic_atom": 0.0}, {"order": "parallel spins", "energy_meV_per_magnetic_atom": 0}]}, "structure": {"cell": {"a": 6.259, "b": 6.222, "c": 11.518, "beta": 122.42}, "sites": [["Rb", "2a", 0, 0, 0], ["Rb", "4e", 0.2566, 0.0095, 0.7501], ["Pd", "2d", 0.5, 0, 0.5], ["F", "4e", 0.2042, 0.1253, 0.4914], ["F", "4e", 0.2952, 0.0042, 0.2741], ["F", "4e", 0.3687, 0.7111, 0.4936]], "relaxed_in": "r²SCAN", "starting_structure": "a calculated one from the Alexandria database"}, "ground_state": {"method": "r²SCAN", "program": "dft", "energy_above_hull_meV_per_atom": 14}, "notes_on_the_results": {"notes": ["By their coarse meshes of k-points, the list's energies can be several meV off.", "The lowest orders that were compared lie within 1 meV per magnetic atom of each other, so in this method the crystal would order only below about 10 K, if at all, unless other pairs of spins couple more strongly.", "Spins are parallel out to 6.26 Å, and opposed in half of the Pd–Pd pairs at 6.55 Å and in half at 6.59 Å. The spins form (001) layers 4.9 Å apart, two up and two down. With its spins parallel, the net moment is 1.00 μB per formula unit, which counts the spin outside the spheres too.", "This is the lowest state found from nine collinear starts. The list's distances and energies, per Pd, are from rougher runs with fewer k-points, on the structure relaxed from parallel spins. With the full k-points, and relaxed only where that promised a gain, this state lies 0.8 meV per Pd below parallel spins. Relaxing this order promised next to no gain, so its structure is the one to which the parallel start relaxed. The list leaves out further states, from 0.0 up.", "Without a U, the gap in r²SCAN of a compound with moments on an open d shell can be several times too narrow."]}}